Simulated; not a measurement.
{"material": "amorphous Sb₄₈Ge₁₃Ga₈Te₃₁", "family": "selector and phase-change alloys", "design": {"base": "Sb", "second": "Te", "second_percent": 31, "third": "Ge", "third_percent": 13, "fourth": "Ga", "fourth_percent": 8}, "nominal_atomic_percent": {"Ga": 8.0, "Ge": 13.0, "Sb": 48.0, "Te": 31.0}, "method": "One cell of this glass, which learned potentials quenched from the melt and DFT then relaxed. One cell's values scatter about the glass's. The melts were cooled under a load, which was chosen to bring six trial glasses near their measured densities. So fast a quench leaves more disorder than a real glass has, and the composition may really crystallise or unmix. VASP then calculated the cells in r²SCAN+rVV10 at one k-point, without spin. A cell counts as relaxed if no force is over 0.15 eV/Å. A learned potential proposes how the ions follow a strain or a field, and directions in which it slides are pinned. That can leave one cell's modulus a fifth too high. The moduli are Voigt's averages, an upper bound. Neighbours are counted within 0.4 Å of the sum of their covalent radii but not across four-membered rings, and their means are over the atoms. The mean bond length averages each kind of bond's median. The formation energy is from the elements' crystals and molecules, whose runs had their own cutoff and k-meshes, with no correction. The electrons' responses are plain r²SCAN's. The spectrum is of independent electrons on a finer mesh, with the empty bands raised by HSE06's shift. Tauc's line is fitted where α is 100,000 to 400,000 per cm. The index is at 1550 nm, from that spectrum alone. The index leaves out the defects' absorption, below the Tauc gap or under 0.25 eV in r²SCAN. A nearly gapless cell's index can be a fifth from the others'.", "check_against_measurements": {"summary": "Against measurements on chalcogenide films and glasses, this method's mean error, and its root-mean-square error in a change, were: density 3% low and 4% (32 cases, and 1 with no value); Young's modulus 14% low and 20% (32 cases); index 7% high and 11% (18 cases); dielectric constant κ 4% high and 24% (8 cases, and 2 with no value); Tauc gap 22% low and 29% (27 cases). Over amorphous materials of all sorts, they were 1% high and 2% for 50 bond lengths, and 1% high and 13% for 53 coordination numbers. Between like materials the Tauc gap did no better than predicting no change. There were too few cases to judge dielectric constant κ. No formation energy or thermal conductivity was compared.", "properties": {"density": {"bar": "met", "least_change_taken_as_resolved": "10%"}, "Young's modulus": {"bar": "missed, with an error in a change of 20%, against a bar of 13% and 44% for predicting no change", "least_change_taken_as_resolved": "22%"}, "refractive index": {"bar": "missed, with an error in a change of 11%, against a bar of 3.5% and 22% for predicting no change", "least_change_taken_as_resolved": "13%"}, "mean bond length": {"bar": "missed, with an error in a change of 2.7% among films, against a bar of 2% and 22% for predicting no change", "least_change_taken_as_resolved": "4%"}, "mean coordination number": {"bar": "missed, with an error in a change of 13% (15% among films), against a bar of 10% and 69% for predicting no change", "least_change_taken_as_resolved": "17%"}}, "failed": {"Tauc gap, between like materials": "an error in a change of 29%, against a bar of 9% and 24% for predicting no change"}}, "atoms_in_the_cell": {"Ga": 8, "Ge": 13, "Sb": 48, "Te": 31}, "density_g_per_cm3": 5.709, "youngs_modulus_gpa": 24.352, "mean_coordination": 3.02, "mean_bond_length_angstrom": 2.769, "formation_energy_ev_per_atom": 0.03, "bulk_modulus_gpa": 19.15, "shear_modulus_gpa": 9.453, "failures": [], "structure_from_the_learned_potential": {"cubic_cell_side_angstrom": 14.669, "positions_angstrom": {"Ga": [[14.138, 13.024, 13.388], [14.538, 13.527, 6.558], [2.675, 13.88, 1.223], [3.632, 9.97, 1.737], [11.293, 5.052, 9.193], [0.682, 8.568, 14.445], [13.406, 7.041, 12.034], [6.854, 7.232, 2.734]], "Ge": [[5.509, 12.24, 9.925], [2.567, 2.347, 9.958], [10.33, 4.043, 5.36], [5.144, 5.543, 3.336], [7.284, 10.71, 10.489], [8.077, 12.224, 7.193], [1.232, 0.836, 7.069], [12.057, 9.752, 14.361], [2.695, 1.982, 5.397], [8.038, 4.427, 14.366], [5.507, 10.623, 4.699], [12.387, 11.014, 8.092], [0.33, 2.332, 8.872]], "Sb": [[4.165, 9.435, 8.038], [0.007, 4.453, 7.084], [4.662, 3.731, 9.059], [11.098, 2.355, 14.318], [14.247, 2.116, 13.004], [11.193, 13.973, 5.06], [13.629, 10.729, 10.437], [8.701, 0.231, 10.381], [3.828, 3.729, 1.823], [14.23, 9.642, 6.811], [5.434, 12.464, 7.285], [8.944, 6.133, 6.192], [2.635, 13.4, 3.872], [10.272, 9.404, 8.111], [2.932, 4.793, 13.844], [5.452, 0.751, 7.613], [12.382, 4.52, 3.717], [12.146, 13.628, 7.728], [8.398, 14.274, 5.543], [13.574, 6.664, 5.193], [11.23, 10.76, 12.007], [4.34, 1.009, 0.045], [2.871, 4.372, 6.59], [8.72, 10.108, 5.74], [3.293, 5.888, 10.541], [13.374, 0.797, 10.486], [11.409, 13.396, 1.436], [5.223, 1.288, 4.713], [8.594, 2.527, 3.947], [2.476, 2.144, 12.647], [3.196, 6.658, 4.778], [0.414, 13.185, 10.951], [5.807, 7.086, 11.196], [4.572, 9.19, 12.698], [13.443, 10.263, 4.117], [7.147, 10.461, 13.108], [8.477, 0.764, 14.198], [1.04, 1.931, 3.369], [13.651, 2.418, 5.292], [11.537, 6.964, 7.221], [8.809, 8.107, 13.434], [5.829, 0.061, 10.827], [6.972, 2.489, 1.253], [8.413, 3.457, 11.847], [6.771, 8.586, 8.961], [10.699, 11.326, 4.023], [1.334, 4.713, 2.928], [9.299, 12.142, 9.572]], "Te": [[1.388, 11.613, 7.497], [2.733, 10.552, 4.133], [2.817, 14.555, 8.979], [0.17, 0.178, 0.46], [2.583, 7.644, 1.274], [6.275, 9.794, 2.144], [11.427, 2.948, 7.569], [9.824, 9.653, 1.009], [5.618, 3.356, 11.983], [13.198, 4.647, 11.003], [9.35, 7.178, 3.595], [5.813, 13.654, 13.449], [8.328, 1.434, 7.76], [14.23, 13.023, 3.96], [11.283, 8.093, 10.955], [13.011, 7.322, 0.027], [2.228, 7.383, 8.42], [11.523, 13.685, 13.253], [8.626, 13.432, 1.529], [1.122, 8.155, 11.941], [3.411, 10.888, 10.701], [5.481, 13.395, 3.308], [0.297, 4.562, 0.298], [6.675, 6.651, 0.077], [5.496, 7.942, 5.804], [14.302, 10.962, 0.497], [10.389, 4.9, 0.663], [11.534, 1.456, 2.288], [2.993, 11.64, 14.547], [8.742, 5.387, 9.824], [6.485, 4.176, 5.191]]}}, "structure_relaxed_by_dft": {"cubic_cell_side_angstrom": 14.869, "positions_angstrom": {"Ga": [[14.335, 13.198, 13.617], [14.773, 13.713, 6.643], [2.85, 14.087, 1.226], [3.624, 10.061, 1.797], [11.4, 5.214, 9.389], [0.598, 8.705, 14.706], [13.526, 7.156, 12.248], [6.879, 7.116, 2.747]], "Ge": [[5.609, 12.453, 10.04], [2.547, 2.488, 9.973], [10.446, 4.115, 5.364], [5.141, 5.454, 3.432], [7.408, 10.92, 10.615], [8.199, 12.366, 7.254], [1.297, 0.783, 7.248], [12.191, 9.937, 14.525], [2.597, 2.262, 5.728], [8.196, 4.482, 14.51], [5.702, 10.721, 4.643], [12.606, 11.153, 8.153], [0.238, 2.232, 8.958]], "Sb": [[4.297, 9.507, 7.935], [14.341, 4.342, 7.417], [4.548, 3.938, 8.841], [11.28, 2.362, 14.455], [14.727, 2.115, 13.125], [11.318, 14.012, 5.037], [13.857, 10.936, 10.563], [8.808, 0.194, 10.46], [3.844, 3.734, 1.796], [14.527, 9.81, 6.914], [5.533, 12.674, 7.365], [8.995, 6.181, 6.209], [2.973, 13.581, 3.903], [10.414, 9.601, 8.185], [2.992, 4.995, 14.13], [5.568, 0.739, 7.813], [12.556, 4.721, 3.825], [12.307, 13.756, 7.715], [8.518, 14.399, 5.571], [13.536, 6.954, 5.3], [11.427, 10.921, 12.129], [4.502, 1.029, 14.819], [2.47, 4.65, 6.88], [8.869, 10.208, 5.777], [3.472, 6.015, 10.554], [13.623, 0.753, 10.738], [11.645, 13.704, 1.587], [5.0, 1.331, 5.018], [8.927, 2.354, 3.787], [2.722, 2.327, 12.72], [3.215, 6.677, 4.929], [0.46, 13.332, 11.183], [5.921, 7.286, 11.281], [4.61, 9.35, 12.794], [13.78, 10.441, 4.197], [7.194, 10.593, 13.244], [8.692, 0.887, 14.416], [1.026, 1.969, 3.609], [13.666, 2.423, 5.317], [11.513, 7.067, 7.325], [8.829, 8.192, 13.554], [5.927, 0.089, 10.945], [7.217, 2.595, 1.316], [8.438, 3.476, 11.973], [6.874, 8.795, 9.054], [10.939, 11.344, 4.065], [1.398, 4.699, 2.96], [9.452, 12.327, 9.663]], "Te": [[1.446, 11.835, 7.613], [2.841, 10.726, 4.24], [2.936, 14.834, 9.169], [0.285, 0.223, 0.414], [2.486, 7.757, 1.362], [6.266, 9.64, 2.173], [11.481, 3.099, 7.737], [9.875, 9.784, 0.887], [5.679, 3.538, 12.072], [13.351, 4.78, 11.143], [9.386, 7.14, 3.588], [5.749, 13.753, 13.476], [8.544, 1.346, 7.835], [14.634, 13.251, 4.044], [11.369, 8.243, 11.144], [13.109, 7.491, 0.048], [2.215, 7.724, 8.726], [11.74, 13.82, 13.601], [8.854, 13.837, 1.612], [1.061, 8.258, 12.221], [3.511, 11.039, 10.796], [5.823, 13.138, 3.4], [0.327, 4.626, 0.331], [6.735, 6.656, 0.038], [5.563, 7.529, 6.202], [14.443, 11.134, 0.522], [10.628, 5.014, 0.355], [11.751, 1.679, 2.274], [2.961, 11.778, 14.821], [8.883, 5.539, 10.124], [6.503, 3.81, 5.141]]}}, "run_times": ["melt and quench on a learned NEP in LAMMPS, and an anneal on PET-MAD-S 1.6, 6 runs (100 atoms): 1,151 to 1,343 s each on 4 vCPUs (AMD EPYC).", "r²SCAN+rVV10 relaxation in VASP, 6 runs (100 atoms): 740 to 1,686 s each on 16 vCPUs (AMD EPYC, Intel Xeon).", "r²SCAN response to a field in VASP, with no result, 3 runs: 130 to 15,868 s each on 16 vCPUs (AMD EPYC).", "r²SCAN+rVV10 elastic constants in VASP, 6 runs (100 atoms): 617 to 1,527 s each on 16 vCPUs (AMD EPYC, Intel Xeon).", "HSE06 levels in VASP, 4 runs (100 atoms): 177 to 391 s each on 16 vCPUs (AMD EPYC).", "r²SCAN optical spectrum in VASP, 4 runs (100 atoms): 406 to 779 s each on 16 vCPUs (AMD EPYC, Intel Xeon).", "r²SCAN response to a field in VASP (100 atoms): 6,079 s on 16 vCPUs (AMD EPYC).", "r²SCAN+rVV10 force constants in VASP (100 atoms): 907 s on 16 vCPUs (AMD EPYC)."]}